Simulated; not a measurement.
{"formula": "Mn4Co8Ga3Al", "space_group": "R-3m", "property": "electric field gradients and quadrupole couplings", "method": {"name": "r²SCAN", "program": "dft", "known_error": "In our tests on 74 crystals, none a known magnet or with a U, 83 quadrupole couplings lay typically 10% from the measured ones, but small ones can be far off, and in four salts with nearly degenerate d orbitals Fe's Mössbauer splittings were mostly 1.6 to 3 times too large."}, "notes": ["The gradients are for atoms at rest. Vzz is the tensor's principal value of largest size. A coupling is the size of eQVzz/h, for the isotope's tabulated quadrupole moment Q (Stone, IAEA, INDC(NDS)-0833, 2021). A site's number counts its element's sites in the structure's order.", "The gradients are those of the magnetic state, whose order, uneven filling of the orbitals or slight distortion can give a site a gradient or an asymmetry that the structure's symmetry forbids. Where it makes a site's atoms differ, the largest is given. An NQR line leaves out the hyperfine field of that order, which would split it.", "The remaining notes are on the crystal's structure and ground state.", "r²SCAN can give a metal moments that are too large, or that the real one lacks, and can choose the wrong order."], "structure": {"cell": {"a": 4.036, "c": 39.598}, "sites": [["Mn", "6c", 0, 0, 0.1265], ["Mn", "6c", 0, 0, 0.3737], ["Co", "6c", 0, 0, 0.0637], ["Co", "6c", 0, 0, 0.1878], ["Co", "6c", 0, 0, 0.3121], ["Co", "6c", 0, 0, 0.4366], ["Ga", "3a", 0, 0, 0], ["Ga", "6c", 0, 0, 0.2499], ["Al", "3b", 0, 0, 0.5]], "relaxed_in": "r²SCAN", "starting_structure": "a guess, made by putting other elements into another crystal's structure, and relaxing or resizing it with learned potentials"}, "values": {"sites": {"Mn1": {"Vzz_1e21_V_per_m2": 0.52, "asymmetry": 0.0, "isotope": "55Mn", "quadrupole_coupling_size_MHz": 4.18, "highest_NQR_line_MHz": 1.26}, "Mn2": {"Vzz_1e21_V_per_m2": 0.66, "asymmetry": 0.0, "isotope": "55Mn", "quadrupole_coupling_size_MHz": 5.23, "highest_NQR_line_MHz": 1.57}, "Co1": {"Vzz_1e21_V_per_m2": 1.74, "asymmetry": 0.0, "isotope": "59Co", "quadrupole_coupling_size_MHz": 17.7, "highest_NQR_line_MHz": 3.79}, "Co2": {"Vzz_1e21_V_per_m2": 0.86, "asymmetry": 0.0, "isotope": "59Co", "quadrupole_coupling_size_MHz": 8.7, "highest_NQR_line_MHz": 1.86}, "Co3": {"Vzz_1e21_V_per_m2": 0.52, "asymmetry": 0.0, "isotope": "59Co", "quadrupole_coupling_size_MHz": 5.25, "highest_NQR_line_MHz": 1.12}, "Co4": {"Vzz_1e21_V_per_m2": 1.37, "asymmetry": 0.0, "isotope": "59Co", "quadrupole_coupling_size_MHz": 13.9, "highest_NQR_line_MHz": 2.99}, "Ga1": {"Vzz_1e21_V_per_m2": 1.65, "asymmetry": 0.0, "isotope": "69Ga", "quadrupole_coupling_size_MHz": 6.81, "highest_NQR_line_MHz": 3.41}, "Ga2": {"Vzz_1e21_V_per_m2": -0.14, "asymmetry": 0.0, "isotope": "69Ga", "quadrupole_coupling_size_MHz": 0.591, "highest_NQR_line_MHz": 0.296}, "Al": {"Vzz_1e21_V_per_m2": 0.5, "asymmetry": 0.0, "Vzz_axis": "along c (towards a neighbouring Co)", "isotope": "27Al", "quadrupole_coupling_size_MHz": 1.78, "highest_NQR_line_MHz": 0.533}}}, "ground_state": {"method": "r²SCAN", "program": "dft", "energy_above_hull_meV_per_atom": 0, "magnetic_order": "ferrimagnetic"}, "notes_on_the_results": {"notes": ["By Löwdin's projections, Al's p orbital along the axis of Vzz holds 0.89 electrons, and the two across it 0.92 each on average. These counts move charge from anions to cations, so they compare only between sites with like neighbours, and to about 0.03 electron. In our tests an imbalance of under 0.2 electron followed the gradient poorly.", "At Mn1, Mn2, Co1, Co2, Co3, Co4, Ga1 and Ga2, a coarser mesh of k-points may change the gradient by up to a quarter, or by 0.04 × 10²¹ V/m² where it is small.", "The remaining notes are on the crystal's structure and ground state.", "Against the structure on which the magnetic orders were first compared, the lowest one's relaxation shifts atoms by up to 0.05 Å."]}, "run_times": {"this_property": ["r²SCAN single point with electric field gradients, 2 runs (16 atoms, spin-polarised): 77 s (432 k-points) and 2.7 min (1,024 k-points) on 16 vCPUs (Intel Xeon).", "r²SCAN single point (16 atoms, 1,352 k-points, spin-polarised): 4.8 min on 16 vCPUs (Intel Xeon).", "Together these used 2.3 vCPU-hours."]}}